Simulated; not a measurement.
{"step": "CH3CH(CH3)O* → CH3CHCH3* + O*", "face": "Ti₅Si₃(0001)", "about": "Part of a network of reactions for the thermal atomic layer deposition of Ti5Si3 on itself. The slab was cut from the crystal at rev-vdW-DF2's lattice (a = 7.444, c = 5.105 Å), and is 7.7 Å thick, with its lowest 53% of atoms held and Si and Ti outermost. In rev-vdW-DF2 it had the lowest surface energy of 13 endings of 3 low-index faces that aren't polar, each in its smallest cell, at chemical potentials midway between those of the film's equilibria with its two neighbouring solids. It's a magnet in rev-vdW-DF2, with up to 0.3 μB on an atom, and the learned potentials that proposed its structures take no spin. In rev-vdW-DF2's tests of this slab with Cl, CO and an adatom, a finer k-mesh than the energies' moved an energy of adsorption by up to 0.005 eV (0.2%), and more held layers by 0.08 eV (3.8%), where the percentages are of those energies' mean size. The moments lie in the slab's held underside, and the calculated crystal has none. They vary by a few μB a cell with the method and the k-mesh, at little cost in energy. r²SCAN+rVV10 would make the clean slab a stronger magnet, and 10 meV an atom lower than without spin, but that state isn't used.", "method": "Plane-wave PAW DFT in our DFT code. rev-vdW-DF2 made the structures and vibrations, from starts that learned potentials proposed, and r²SCAN+rVV10, optB88-vdW and RPBE are single points on those structures. optB88-vdW is close kin to rev-vdW-DF2, so their agreement shows little, and RPBE has no dispersion, so it binds large fragments too weakly. A star marks what is adsorbed. Each fragment is alone in its cell on a clean face, where a film that grows is crowded and rough. Energies are electronic, with no zero-point energy unless they say so. The slab is Ti54Si36, with its lowest 48 atoms held, in a cell of 1.44 nm² by 25 Å, with a dipole correction. Its k-mesh is 2×2 shifted for structures and 3×3 shifted for energies, which are extrapolated from a Gaussian smearing of 0.2 eV. Each energy had a search for lower electronic states. rev-vdW-DF2's also tested for a magnet, and the other methods have spin only where it found one. Wavenumbers are with the slab held still, so by the reduced mass the stretch of a bond to one of its atoms is too low, by up to about half where that atom is much the lighter. Reactants and products are each at their lowest found, and apart, from runs that aren't among those timed here. Atoms count as bonded within 1.22 times the sum of their covalent radii plus 0.1 Å, and hollows of different stacking aren't told apart.", "search": "The learned potential PET-MAD began 18 scans and 40 guesses with the bonds half made, and refined the lowest, which it also tried at 24 other places. Another learned potential climbed from 32 copies of the lowest tops. DFT tried 3 of the lowest paths, and a lower one may exist. Moves between sites and conformers are taken to be faster than the step. One calculator jumped between all these structures, which is the likely cause of any warning on its trajectory's energy.", "known_errors": ["Against 15 barriers of small molecules on Ru, Rh, Ir and NiAl, derived from measurements (three are those of functionals that match molecular beams, one of them RPBE), the mean absolute error was 0.41 eV (46% of the mean size) in rev-vdW-DF2, 0.50 (55%) in r²SCAN+rVV10, 0.35 (39%) in optB88-vdW and 0.16 (18%) in RPBE. On average rev-vdW-DF2 put the 7 from the gas 0.56 eV (77%) too low, the 5 splittings on the surface 0.29 eV (31%) too low and the 3 recombinations 0.28 eV (22%) too high. In rev-vdW-DF2, 29 differences between them of over 0.2 eV (0.87 on average) were 58% off, and 86% had the right sign. So rev-vdW-DF2 missed our pass mark (0.2 eV and 25%, with differences under 50% off and 85% right in sign). RPBE met it. Trends between faces are barely tested. No measured case had a halogen, a precursor or a large ligand, or was on Mo or a silicide.", "A random 162 steps were searched again on PET-MAD alone, about three times as hard and from another seed. In rev-vdW-DF2 its top was over 0.1 eV lower (about 14% of a typical barrier) in 24, and that much higher in 11. Only 10 of the lower ones were converged saddles that lead to the products, and those were at most 0.5 eV lower.", "As a test of the program alone, VASP made r²SCAN+rVV10 single points on the same structures for 1099 steps of smaller fragments without spin. Its barriers differed from our DFT code's by a mean 0.004 eV (0.6% of their mean size), and by at most 0.03."], "outcome": "The top is a saddle that was converged on DFT's forces, with a negative curvature along its mode. DFT relaxations from its two sides gave the structures before and after it. Those could stop at 0.05 eV/Å, so either may be a shelf and no true minimum.", "top_above_the_reactants_eV": {"rev-vdW-DF2": 0.7, "r²SCAN+rVV10": 0.84, "optB88-vdW": 0.67, "RPBE": 0.61, "range": "0.23 eV, 33% of their mean size (0.17 eV without RPBE)"}, "reaction_energy_eV": {"rev-vdW-DF2": -2.36, "r²SCAN+rVV10": -2.42, "optB88-vdW": -2.32, "RPBE": -1.71, "range": "0.71 eV, 32% of their mean size (0.10 eV without RPBE)", "signs": "agree"}, "rates": {"about": "By transition-state theory, at kT/h over the highest in free energy of the top and the two sides, with no tunnelling, diffusion or count of equivalent paths. Where two fragments meet, a constant is per site, and is to be multiplied by both coverages. The adsorbate's atoms vibrate harmonically on a rigid slab, with imaginary modes and those under 50 cm⁻¹ raised to that, which understates the entropy of what is loosely bound.", "°C": [200, 300, 400], "forward": {"rev-vdW-DF2_zero_point_change_to_the_top_eV": -0.12, "rev-vdW-DF2_prefactor_over_the_top_at_300_°C_per_s": "5.3e+13", "log10_rate_constant_per_s": {"rev-vdW-DF2": [7.4, 8.6, 9.4], "r²SCAN+rVV10": [6.0, 7.4, 8.4], "optB88-vdW": [7.8, 8.9, 9.7], "RPBE": [8.3, 9.4, 10.1], "range": [2.3, 2.0, 1.7], "range_without_RPBE": [1.8, 1.5, 1.3]}}, "backward": {"rev-vdW-DF2_zero_point_change_to_the_top_eV": -0.04, "rev-vdW-DF2_prefactor_over_the_top_at_300_°C_per_s": "5.5e+14", "log10_rate_constant_per_s": {"rev-vdW-DF2": [-17.6, -11.9, -7.8], "r²SCAN+rVV10": [-19.7, -13.6, -9.3], "optB88-vdW": [-16.8, -11.2, -7.3], "RPBE": [-9.7, -5.3, -2.3], "range": [10.0, 8.3, 7.0], "range_without_RPBE": [2.9, 2.4, 2.0]}}}, "in_rev-vdW-DF2": {"apart": {"CH3CH(CH3)O*": "O to 3 Ti", "CH3CHCH3*": "C to 1 Ti (×2); H to 1 Ti (×3); C to 3 Ti", "O*": "O to 6 Ti"}, "along_the_path": {"before": {"eV_against_the_top_on_the_structures_mesh": -0.7, "parting_C5–O11_Å": 1.47, "bonded": "O to 3 Ti"}, "top": {"eV_against_the_top_on_the_structures_mesh": 0.0, "parting_C5–O11_Å": 2.06, "bonded": "O to 3 Ti"}, "after": {"eV_against_the_top_on_the_structures_mesh": -0.24, "parting_C5–O11_Å": 2.97, "bonded": "O to 3 Ti"}}, "at_the_top": {"bonds_to_the_slab_Å": {"O11–Ti(s)": [1.97, 1.99, 1.99]}, "own_bonds_Å": {"C1–C5": 1.48, "C5–C7": 1.48}, "bader_charge_e": "not given, as its basins were doubtful", "work_function_eV": {"clean": 4.54, "with_it": 3.85}, "d_band_centre_of_the_bonded_atoms_when_clean_eV": 0.95, "moment_of_the_cell_μB": {"clean": 2.07, "with_it": 4.15}, "largest_move_of_a_slab_atom_Å": 0.22, "wavenumbers_cm-1": "414i 52 59 73 141 148 157 168 330 387 412 442 771 877 880 911 1027 1135 1152 1316 1340 1356 1415 1425 1428 1436 2876 2882 2927 2927 2949 2964 3046", "structure_Å": "C1 0.00 0.00 3.07; H2 -0.22 0.08 4.15; H3 -0.87 -0.51 2.61; H4 0.08 1.03 2.68; C5 1.24 -0.77 2.84; H6 2.19 -0.25 2.96; C7 1.25 -2.24 3.00; H8 2.16 -2.70 2.56; H9 0.35 -2.70 2.55; H10 1.25 -2.53 4.07; O11 1.26 -0.71 0.78; Ti(s) 1.24 -2.46 -0.17; Ti(s) -0.26 0.14 -0.18; Ti(s) 2.74 0.14 -0.18"}}, "doubts": ["Some of these results are doubtful; see the notes after them."], "notes_on_the_results": {"doubts": ["CH3CH(CH3)O* has no spin in r²SCAN+rVV10, which would make the slab a stronger magnet. Its energy includes rev-vdW-DF2's change with spin less the clean slab's, of -0.03 eV.", "CH3CH(CH3)O* had the program's warning on its electronic state: unconfirmed state.", "CH3CHCH3* has no spin in r²SCAN+rVV10, which would make the slab a stronger magnet. Its energy includes rev-vdW-DF2's change with spin less the clean slab's, of -0.03 eV.", "CH3CHCH3* had the program's warning on its electronic state: changed order, unconfirmed state.", "O* has no spin in r²SCAN+rVV10, which would make the slab a stronger magnet. Its energy includes rev-vdW-DF2's change with spin less the clean slab's, of -0.02 eV.", "O* had the program's warning on its electronic state: unconfirmed state.", "O* has an atom of O sunk below the slab's outer ones, and lies 0.24 eV in rev-vdW-DF2 under its lowest pose without that. Sites under a face weren't sought, so another face's or fragment's may have been missed.", "The top has no spin in r²SCAN+rVV10, which would make the slab a stronger magnet. Its energy includes rev-vdW-DF2's change with spin less the clean slab's, of -0.08 eV.", "The top had the program's warning on its electronic state: unconfirmed state."]}, "run_times": ["a search for a fragment's poses with the learned potential PET-MAD (101 atoms): 718 s on 16 vCPUs (Intel Xeon).", "a search for a step's saddles with the learned potential PET-MAD (101 atoms): 4,151 s on 16 vCPUs (Intel Xeon).", "rev-vdW-DF2 search for a saddle and its ends in our DFT code, with the learned potential PET-MAD choosing the steps, 2 runs (101 atoms): 2,177 to 2,452 s each on 16 vCPUs (AMD EPYC, Intel Xeon).", "rev-vdW-DF2 relaxation of a slab in our DFT code (90 atoms): 360 s on 16 vCPUs (AMD EPYC).", "rev-vdW-DF2 single point on a slab in our DFT code, with a search for lower electronic states, 4 runs (90 to 101 atoms): 38 to 9,352 s each on 16 vCPUs (AMD EPYC, Intel Xeon).", "r²SCAN+rVV10 single point on a slab in our DFT code, with a search for lower electronic states, 2 runs (90 to 101 atoms): 334 to 765 s each on 16 vCPUs (Intel Xeon).", "optB88-vdW single point on a slab in our DFT code, with a search for lower electronic states (90 atoms): 889 s on 16 vCPUs (AMD EPYC).", "RPBE single point on a slab in our DFT code, with a search for lower electronic states (90 atoms): 1,175 s on 16 vCPUs (AMD EPYC).", "searches for saddles and their ends with a learned potential, and not DFT (101 atoms): 29 s on one shared H100.", "rev-vdW-DF2 single point on a slab in our DFT code, with a search for lower electronic states (101 atoms): 626 s on 32 vCPUs (AMD EPYC).", "optB88-vdW single point on a slab in our DFT code, with a search for lower electronic states (101 atoms): 328 s on 32 vCPUs (Intel Xeon).", "RPBE single point on a slab in our DFT code, with a search for lower electronic states (101 atoms): 781 s on 32 vCPUs (Intel Xeon).", "rev-vdW-DF2 force constants of an adsorbate by finite differences in our DFT code, 2 runs (101 atoms): 1,172 to 1,396 s each on 16 vCPUs (AMD EPYC)."]}